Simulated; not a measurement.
{"formula": "BaSr7Mo8O24", "space_group": "P2", "property": "effective masses", "method": {"name": "r²SCAN+U without spin–orbit coupling or phonons, as the bare bands' conductivity masses, averaged over each edge's carriers at 300 K", "program": "The DFT code and BoltzTraP2 26.3.1", "known_error": "We have no test on magnets, whose masses depend strongly on the functional and the U."}, "notes": ["A carrier's mass is the harmonic mean over directions.", "The distance to the next band is the least at one k-point, among the states within 0.1 eV of the edge.", "The moments are held in their order, which a real crystal may have lost at 300 K. Another order, even of nearly the same energy, can halve or double a heavy mass.", "Values are capped at 50 mₑ. A heavier mass is only rough, and the interpolation's noise can make it far too light.", "The calculated cell is nearly 8 copies of a smaller one. That folds the bands, so the next band can be the same one, brought from another wavevector.", "These masses can depend strongly on the U, and with the same U two codes differed by a quarter in one of our tests. Real carriers in such a crystal may hop as small polarons, which are left out.", "The remaining notes are on the crystal's structure and ground state.", "The gap in r²SCAN+U may be too narrow, but a U on Mo or W can also open a gap in a crystal that is really a metal.", "r²SCAN+U can choose the wrong magnetic order, or give one to a crystal that really has none.", "With a U, an order of the d orbitals can distort a crystal far more than it really does."], "structure": {"cell": {"a": 7.892, "b": 8.129, "c": 8.077, "beta": 90.08}, "sites": [["Ba", "1a", 0, 0, 0], ["Sr", "1a", 0, 0.4987, 0], ["Sr", "1b", 0, 0.0047, 0.5], ["Sr", "1b", 0, 0.5002, 0.5], ["Sr", "1c", 0.5, 0.0134, 0], ["Sr", "1c", 0.5, 0.5113, 0], ["Sr", "1d", 0.5, 0.0168, 0.5], ["Sr", "1d", 0.5, 0.5193, 0.5], ["Mo", "2e", 0.2509, 0.2588, 0.2514], ["Mo", "2e", 0.2508, 0.2588, 0.7483], ["Mo", "2e", 0.251, 0.7567, 0.2511], ["Mo", "2e", 0.251, 0.7567, 0.7489], ["O", "2e", 0.0004, 0.2543, 0.7747], ["O", "2e", 0.0001, 0.7688, 0.7171], ["O", "2e", 0.22, 0.2345, 0.4953], ["O", "2e", 0.2208, 0.7302, 0.9948], ["O", "2e", 0.2404, 0.5125, 0.2746], ["O", "2e", 0.2409, 0.5036, 0.7248], ["O", "2e", 0.2654, 0.003, 0.2322], ["O", "2e", 0.2652, 0.013, 0.7682], ["O", "2e", 0.279, 0.2806, 0.005], ["O", "2e", 0.2851, 0.7793, 0.5051], ["O", "2e", 0.4996, 0.2688, 0.2814], ["O", "2e", 0.4999, 0.744, 0.2191]], "relaxed_in": "r²SCAN+U (U = 2.7 eV on Mo)", "starting_structure": "a guess, made by putting other elements into another crystal's structure, and relaxing or resizing it with learned potentials"}, "values": {"electron_mass_mₑ": 1.5, "electron_masses_by_direction_mₑ": {"along a": 0.55, "along b": 6.8, "along c": 23}, "electron_density_of_states_mass_mₑ": 6.0, "effective_density_of_conduction_states_at_300_K_per_cm3": 3.7e+20, "distance_to_the_next_conduction_band_of_its_spin_eV": 0.0, "hole_mass_mₑ": 2.0, "hole_masses_by_direction_mₑ": {"along b": 1.3, "along c": 1.4, "along a": "over 50"}, "hole_density_of_states_mass_mₑ": 4.0, "effective_density_of_valence_states_at_300_K_per_cm3": 2e+20, "distance_to_the_next_valence_band_of_its_spin_eV": 0.01}, "ground_state": {"method": "r²SCAN+U", "program": "dft", "energy_above_hull_meV_per_atom": 3, "magnetic_order": "antiferromagnetic"}, "notes_on_the_results": {"notes": ["Holes: 1.33 mₑ along b, 1.37 along c and 170 along a, with a harmonic mean of 2.02. Their density-of-states mass, with all bands and valleys, is 4.00 mₑ. At the edge's own wavevector, the next band of its spin lies 0.03 eV lower. Among the states within 0.1 eV of the edge, that vertical distance falls to about 0.01 eV.", "The remaining notes are on the crystal's structure and ground state.", "The crystal's structure is within 0.1 Å of space group Pmm2.", "The crystal's relaxation began in space group Pm-3m with 40 atoms in the primitive cell, and didn't keep that symmetry."]}, "run_times": {"this_property": ["r²SCAN+U single point with band energies, 7 runs (40 atoms, 90 k-points, spin-polarised): from 3.4 min (bands at 1 k-point) to 22 min (bands at 320 k-points) on 16 vCPUs, summing to 62 min.", "BoltzTraP2, band interpolation and Boltzmann transport (40 atoms, 16 bands, 742 irreducible k-points): 32 s on 4 vCPUs (AMD EPYC).", "Together these used 17 vCPU-hours."]}}